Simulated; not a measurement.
{"material": "amorphous SiO₂/largely crystalline HfO₂ with an oxide layer of 75% Mo and 25% Dy", "family": "dipole layers between amorphous silica and largely crystalline hafnia", "design": {"dopant": "Mo", "codopant": "Dy", "share": 25}, "added_cations_1e14_per_cm2": {"Dy": 1.81, "Mo": 5.44}, "method": "Learned potentials made this structure. NEP89 quenched the two films, and PET-MAD relaxed them, and then, with every mass set to 25 u, melted the middle of the stack at 5000 K, held it at 3200 K for 4.5 ps, cooled it to 1400 K in 9 ps and then to 100 K, and relaxed it. r²SCAN in our DFT code at 500 eV (PAW, Γ point, dipole correction) then relaxed it for up to 12 steps, towards 0.12 eV/Å. Atoms tagged 0 stayed where the potentials put them, and those tagged 2 moved as one body. The undoped stacks' and crystalline oxides' values were calculated beforehand in our DFT code, with the same PAW files. A threshold shift is the vacuum step of a blank, which is the same stack with a layer of HfO₂, less this stack's. The learned potential is poor for open 4f shells, so it melted Y in place of Dy, and only the DFT relaxation tells the two apart. There Dy is trivalent, with its 4f electrons held in the core, so their levels are left out of the gap.", "check_against_measurements": "This method missed its check: for six elements, differences between mean shifts were 0.32 V off, where 0.25 was allowed and predicting no change gives 0.44. That supports a large change's direction, and not its size. The other quantities are unchecked. Measured with Dy alone, in other stacks: about −0.25 V from a 1 nm cap, of which an unknown share reached the interface (Van Elshocht et al., Journal of Vacuum Science and Technology B 27, 209, 2009). No measured shift was compared for Mo.", "limits": "There is no silicon channel, gate metal or fixed charge, and the layer was put at the interface by hand. The potentials have no explicit long-range electrostatics. PET-MAD's energies favour large dipoles more than r²SCAN's do, so it probably exaggerates differences between layers. The slab's free faces can set its gap. The melt's height is fixed by an assumed volume for each oxide, which the added thickness mostly repeats.", "note": "This is one small glass. Its step scatters from glass to glass by 0.6 to 1.2 V, depending on the layer, so only the mean of many is a prediction. A state's shares are as our DFT code divides it among the atoms, and another division would give other shares.", "caution": "Some of these results are doubtful; see the notes after them.", "zero_of_the_shifts": "The blank only adds HfO₂ to HfO₂, which should shift nothing, yet its vacuum step lies 0.26 ± 0.05 V from that of the stack with no layer, for an unknown cause. So the zero of these shifts is unsure by about that much, and those from the blank were mostly more negative than the measured ones. This layer's mean shift is negative from the blank and positive from the stack with no layer, so the calculation doesn't show which way it moves a threshold.", "threshold_shift_of_all_cells_V": {"mean": -0.153, "standard_error": 0.077, "cells": 123, "mean_from_the_stack_with_no_layer": 0.105}, "r2SCAN": {"vacuum_step_hafnia_less_silica_eV": -0.568, "slab_gap_eV": 2.708, "highest_filled_state_shares": {"O": 0.95, "Si": 0.0, "Hf": 0.05, "Dy": 0.0, "Mo": 0.0}, "lowest_empty_state_shares": {"O": 0.42, "Si": 0.02, "Hf": 0.0, "Dy": 0.01, "Mo": 0.56}, "threshold_shift_V": -1.016, "largest_force_left_eV_per_angstrom": 0.098, "dopants": {"Dy": {"effective_coordination_number": 5.87, "oxygen_bond_angstrom": 2.293, "share_of_its_oxygens_on_Si": 0.08, "share_of_its_oxygens_on_Hf": 0.42}, "Mo": {"effective_coordination_number": 3.76, "oxygen_bond_angstrom": 1.764, "share_of_its_oxygens_on_Si": 0.14, "share_of_its_oxygens_on_Hf": 0.27}}, "Si_O_Si_bridges": 46, "oxygens_on_one_Si": 4, "O_O_bonds": 0}, "structure_from_the_learned_potentials": {"cell_angstrom": [10.5, 10.5, 30.0], "elements": "O O Si O O O O Si O O O Si O O O Si O Si Si O O O O O O O Si O Si Si O O O Si O O Si O Si O Si O O O O Si O O Si O Si O O O O Si O O Si O O Si Si O O Si Si O Si Si O O O Hf O Hf O Hf Hf Hf Hf Hf O O O O O Hf O O O O O O O Hf O Hf O Hf O Hf O O Hf O Hf O Hf O O O Hf O O O O Hf O O O O O Hf O Hf Hf O O O Hf O Hf O O O O Hf O Hf O O O O Dy Mo Dy O O O O O O O O O O Mo Mo Mo O O O O O O O O O O Mo Mo O", "tags": "01110110011110011111010011011001010100000110011000001100011110110000110111122212122222121112121122212221112212111122212212121121121111112222212111111111111111111111111111111", "positions_angstrom": [[8.967, 6.445, 8.045], [9.802, 0.232, 12.72], [8.974, 4.038, 11.402], [4.974, 6.707, 9.672], [9.405, 0.626, 7.931], [5.658, 2.013, 19.305], [9.17, 5.03, 10.163], [9.169, 3.607, 6.176], [5.308, 5.463, 5.218], [4.003, 8.92, 17.537], [7.698, 9.294, 12.34], [6.884, 8.529, 11.176], [3.435, 7.929, 11.478], [7.286, 8.563, 7.809], [1.901, 3.538, 7.458], [0.903, 0.346, 12.903], [8.528, 0.289, 10.43], [2.027, 4.313, 8.846], [9.687, 10.446, 9.344], [2.73, 9.499, 9.53], [4.008, 9.13, 7.298], [3.597, 4.712, 9.023], [6.119, 5.39, 7.65], [0.86, 5.498, 8.719], [4.008, 0.146, 11.4], [1.114, 0.192, 14.479], [3.455, 10.267, 8.294], [5.055, 3.074, 12.758], [2.936, 9.43, 11.142], [6.698, 5.622, 6.098], [3.082, 10.198, 5.136], [0.526, 0.721, 9.897], [2.336, 0.606, 7.47], [8.36, 0.244, 12.057], [7.866, 4.524, 5.751], [7.396, 1.406, 12.689], [9.377, 0.523, 6.304], [7.292, 7.122, 5.743], [1.704, 3.716, 5.856], [3.676, 7.601, 5.002], [1.979, 0.696, 5.875], [1.646, 9.637, 12.092], [6.065, 9.635, 10.296], [3.804, 6.419, 7.182], [4.608, 0.813, 8.816], [0.724, 2.105, 10.73], [5.939, 1.872, 10.665], [8.884, 2.026, 5.852], [8.414, 7.812, 8.72], [9.402, 3.874, 7.762], [4.685, 5.792, 8.373], [0.396, 0.261, 5.727], [1.613, 3.266, 10.034], [9.725, 2.668, 11.018], [2.661, 4.949, 5.293], [9.754, 5.168, 8.666], [0.123, 4.007, 5.494], [7.412, 3.827, 11.723], [6.434, 2.563, 12.039], [5.923, 7.513, 11.967], [7.764, 7.607, 10.182], [7.172, 8.71, 6.175], [4.081, 4.328, 13.095], [1.38, 1.731, 12.17], [8.358, 9.813, 5.806], [4.127, 9.036, 5.681], [3.829, 6.07, 5.6], [2.122, 2.226, 5.299], [4.63, 6.873, 11.258], [5.188, 0.501, 10.314], [5.762, 9.239, 5.509], [9.687, 8.842, 9.023], [5.6, 7.324, 19.306], [3.999, 3.158, 19.597], [0.816, 0.159, 16.996], [3.877, 9.405, 23.463], [0.375, 5.524, 24.943], [2.124, 1.568, 24.566], [3.923, 8.488, 19.674], [7.372, 4.161, 23.473], [5.663, 5.904, 20.791], [2.125, 6.821, 24.571], [9.115, 5.571, 22.991], [7.377, 7.969, 24.998], [9.113, 0.32, 22.98], [0.375, 7.966, 24.993], [3.944, 1.738, 21.135], [0.374, 4.158, 23.468], [9.147, 1.965, 19.388], [8.104, 7.192, 17.857], [5.693, 4.5, 19.409], [5.628, 8.29, 23.182], [4.307, 6.277, 16.92], [2.124, 5.57, 22.987], [3.914, 6.956, 21.133], [9.11, 5.682, 20.93], [7.372, 2.716, 24.995], [7.374, 9.407, 23.463], [9.121, 3.044, 23.179], [0.378, 3.079, 19.696], [9.124, 8.291, 23.179], [0.374, 9.406, 23.464], [7.369, 0.274, 24.937], [1.717, 4.718, 19.19], [7.263, 8.579, 19.523], [0.424, 9.65, 21.3], [9.12, 1.57, 24.565], [5.623, 3.044, 23.181], [2.181, 0.648, 20.902], [5.626, 5.573, 22.989], [3.741, 4.451, 21.182], [0.11, 6.918, 20.418], [7.375, 3.114, 19.574], [9.612, 2.17, 15.278], [3.876, 0.271, 24.936], [2.126, 3.041, 23.176], [0.375, 2.714, 24.988], [9.156, 0.495, 20.852], [5.622, 0.321, 22.977], [3.875, 7.965, 24.993], [3.878, 9.696, 21.346], [2.125, 8.291, 23.179], [7.554, 6.965, 20.791], [5.626, 6.82, 24.576], [9.085, 8.432, 15.328], [0.6, 8.638, 19.37], [5.622, 1.567, 24.566], [9.252, 4.59, 19.237], [7.563, 3.119, 17.412], [0.366, 0.273, 24.936], [5.658, 0.636, 20.898], [4.738, 10.052, 15.165], [2.126, 5.875, 20.796], [7.391, 9.652, 21.309], [0.76, 6.745, 14.078], [0.366, 4.433, 21.364], [7.371, 5.524, 24.953], [9.123, 6.821, 24.575], [3.871, 2.713, 24.995], [3.875, 4.157, 23.47], [2.122, 0.318, 22.983], [9.167, 9.492, 19.383], [3.874, 5.523, 24.945], [7.332, 9.636, 17.275], [0.837, 8.745, 15.563], [0.74, 1.748, 16.22], [0.237, 5.649, 17.72], [9.789, 4.641, 12.715], [2.268, 7.323, 19.343], [2.923, 8.013, 15.117], [0.386, 1.665, 21.169], [3.88, 3.584, 17.503], [2.212, 9.858, 19.365], [7.251, 3.71, 14.702], [1.206, 6.237, 11.459], [2.181, 2.147, 19.424], [7.431, 4.393, 21.295], [4.426, 8.56, 15.885], [7.737, 8.19, 16.436], [3.576, 4.856, 16.328], [0.349, 2.979, 17.495], [2.407, 4.299, 13.119], [4.35, 5.479, 12.005], [2.199, 2.362, 15.601], [0.374, 7.824, 17.495], [7.403, 1.687, 21.094], [6.175, 7.699, 15.594], [4.382, 4.672, 14.657], [9.276, 5.034, 16.108], [1.859, 5.221, 16.224], [8.414, 3.494, 15.909], [0.949, 5.475, 12.92], [5.647, 9.8, 19.43]]}, "structure_after_r2SCAN": {"cell_angstrom": [10.5, 10.5, 30.0], "elements": "O O Si O O O O Si O O O Si O O O Si O Si Si O O O O O O O Si O Si Si O O O Si O O Si O Si O Si O O O O Si O O Si O Si O O O O Si O O Si O O Si Si O O Si Si O Si Si O O O Hf O Hf O Hf Hf Hf Hf Hf O O O O O Hf O O O O O O O Hf O Hf O Hf O Hf O O Hf O Hf O Hf O O O Hf O O O O Hf O O O O O Hf O Hf Hf O O O Hf O Hf O O O O Hf O Hf O O O O Dy Mo Dy O O O O O O O O O O Mo Mo Mo O O O O O O O O O O Mo Mo O", "tags": "01110110011110011111010011011001010100000110011000001100011110110000110111122212122222121112121122212221112212111122212212121121121111112222212111111111111111111111111111111", "positions_angstrom": [[8.967, 6.445, 8.045], [9.934, 0.222, 12.836], [9.137, 4.038, 11.45], [5.015, 6.717, 9.654], [9.405, 0.626, 7.931], [6.688, 1.898, 19.259], [9.236, 5.018, 10.185], [9.169, 3.607, 6.176], [5.308, 5.463, 5.218], [4.998, 8.834, 17.504], [7.844, 9.238, 12.358], [6.963, 8.538, 11.201], [3.515, 7.904, 11.483], [7.286, 8.563, 7.809], [1.901, 3.538, 7.458], [1.047, 0.324, 12.896], [8.664, 0.254, 10.486], [2.032, 4.324, 8.843], [9.746, 10.429, 9.327], [2.766, 9.469, 9.524], [4.008, 9.13, 7.298], [3.601, 4.722, 9.02], [6.119, 5.39, 7.65], [0.86, 5.498, 8.719], [4.073, 0.118, 11.38], [1.523, 0.182, 14.408], [3.455, 10.267, 8.294], [5.241, 3.007, 12.762], [3.007, 9.394, 11.127], [6.698, 5.622, 6.098], [3.082, 10.198, 5.136], [0.6, 0.699, 9.844], [2.336, 0.606, 7.47], [8.511, 0.193, 12.113], [7.866, 4.524, 5.751], [7.517, 1.344, 12.692], [9.377, 0.523, 6.304], [7.292, 7.122, 5.743], [1.704, 3.716, 5.856], [3.676, 7.601, 5.002], [1.979, 0.696, 5.875], [1.697, 9.586, 12.047], [6.164, 9.657, 10.318], [3.804, 6.419, 7.182], [4.608, 0.813, 8.816], [0.801, 2.069, 10.698], [6.055, 1.849, 10.646], [8.884, 2.026, 5.852], [8.414, 7.812, 8.72], [9.402, 3.874, 7.762], [4.685, 5.792, 8.373], [0.396, 0.261, 5.727], [1.664, 3.248, 10.012], [9.82, 2.643, 11.028], [2.661, 4.949, 5.293], [9.754, 5.168, 8.666], [0.123, 4.007, 5.494], [7.579, 3.791, 11.785], [6.603, 2.512, 12.025], [5.987, 7.529, 11.98], [7.8, 7.598, 10.187], [7.172, 8.71, 6.175], [4.346, 4.307, 13.097], [1.49, 1.69, 12.116], [8.358, 9.813, 5.806], [4.127, 9.036, 5.681], [3.829, 6.07, 5.6], [2.122, 2.226, 5.299], [4.718, 6.859, 11.251], [5.252, 0.502, 10.301], [5.762, 9.239, 5.509], [9.706, 8.83, 8.986], [6.628, 7.225, 19.253], [5.044, 3.044, 19.522], [1.801, 0.071, 16.881], [4.912, 9.314, 23.431], [1.41, 5.432, 24.911], [3.159, 1.477, 24.534], [4.948, 8.392, 19.654], [8.407, 4.069, 23.441], [6.686, 5.806, 20.744], [3.16, 6.729, 24.539], [10.15, 5.48, 22.959], [8.412, 7.877, 24.966], [10.147, 0.229, 22.948], [1.409, 7.875, 24.962], [4.975, 1.659, 21.091], [1.409, 4.066, 23.436], [10.164, 1.852, 19.356], [9.169, 6.98, 17.851], [6.708, 4.396, 19.362], [6.662, 8.199, 23.15], [5.072, 6.22, 16.926], [3.158, 5.479, 22.956], [4.948, 6.85, 21.087], [10.102, 5.578, 20.915], [8.407, 2.624, 24.964], [8.409, 9.315, 23.431], [10.156, 2.953, 23.147], [1.393, 2.989, 19.638], [10.158, 8.199, 23.147], [1.408, 9.314, 23.432], [8.404, 0.182, 24.905], [2.632, 4.68, 19.106], [8.293, 8.485, 19.509], [1.451, 9.544, 21.256], [10.155, 1.479, 24.533], [6.658, 2.953, 23.15], [3.212, 0.574, 20.868], [6.661, 5.481, 22.957], [4.725, 4.356, 21.09], [0.972, 6.801, 20.132], [8.406, 3.012, 19.557], [10.462, 2.201, 15.214], [4.911, 0.18, 24.904], [3.161, 2.95, 23.144], [1.41, 2.623, 24.956], [10.179, 0.407, 20.824], [6.656, 0.23, 22.946], [4.91, 7.874, 24.961], [4.902, 9.608, 21.317], [3.16, 8.2, 23.147], [8.559, 6.868, 20.773], [6.661, 6.728, 24.544], [9.94, 8.289, 15.306], [1.613, 8.598, 19.313], [6.657, 1.475, 24.534], [10.194, 4.447, 19.236], [8.531, 3.034, 17.412], [1.401, 0.182, 24.904], [6.682, 0.542, 20.87], [5.804, 9.865, 15.12], [3.142, 5.746, 20.741], [8.423, 9.558, 21.28], [1.342, 6.707, 13.98], [1.399, 4.375, 21.321], [8.406, 5.433, 24.921], [10.158, 6.73, 24.543], [4.906, 2.622, 24.963], [4.91, 4.066, 23.438], [3.156, 0.227, 22.951], [10.17, 9.431, 19.34], [4.909, 5.432, 24.913], [8.246, 9.377, 17.306], [1.699, 8.69, 15.495], [1.605, 1.658, 16.119], [0.998, 5.684, 17.793], [10.041, 4.645, 12.702], [3.247, 7.278, 19.39], [3.799, 8.004, 15.086], [1.409, 1.582, 21.129], [4.746, 3.508, 17.433], [3.245, 9.806, 19.318], [8.014, 3.69, 14.755], [1.579, 6.005, 11.381], [3.199, 2.086, 19.396], [8.433, 4.302, 21.27], [5.362, 8.417, 15.857], [8.65, 7.944, 16.442], [4.297, 4.818, 16.34], [1.288, 2.831, 17.445], [2.69, 4.183, 13.2], [4.51, 5.423, 11.943], [3.038, 2.265, 15.435], [1.369, 7.822, 17.433], [8.428, 1.598, 21.078], [7.066, 7.433, 15.635], [4.858, 4.771, 14.56], [10.133, 5.024, 16.064], [2.586, 5.176, 16.286], [9.267, 3.482, 15.875], [1.272, 5.37, 12.896], [6.673, 9.696, 19.418]]}, "notes_on_the_results": {"known_limit": "Where our DFT code holds a lanthanide's 4f shell in the core, it uses pslibrary's PAW files with an added f projector. That projector was set by agreement with VASP, so a repeat in VASP isn't wholly independent. "}, "run_times": ["melt and quench of 2 cells with the learned potential PET-MAD, 64 runs (173 atoms): 3,286 to 8,444 s each on 4 vCPUs (AMD EPYC, Intel Xeon).", "r²SCAN relaxation in our DFT code, 126 runs (173 atoms): 131 to 970 s each on 16 vCPUs (AMD EPYC, Intel Xeon).", "HSE06 single point in our DFT code, 4 runs (173 atoms): 811 to 1,374 s each on 16 vCPUs (AMD EPYC, Intel Xeon)."]}